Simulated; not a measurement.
{"formula": "C7H12N4O5", "space_group": "P2_1", "property": "relaxed structure and formation energy", "method": {"name": "r²SCAN+rVV10", "program": "dft", "known_error": "On molecular and organic crystals with hydrogen in our tests, none with a Hubbard U, it put 14 formation energies 0.1 eV per atom below their measured enthalpies, and made volumes 5% too small, on average. Its competing phases and elements may have used any of our builds. Put on one zero, their energies agreed within 0.13 meV per atom in nine of ten, but about one magnetic run in fifty ended in another state."}, "notes": ["The hull is built from a list of measured and predicted phases of these elements, in the same method. Most of those were relaxed by a learned potential and then loosely by DFT, which in a few left the potential's cell as it was.", "The formation energy leaves out zero-point energy, which matters with so much hydrogen, and in our tests those of compounds rich in N–H bonds lay 0.06 to 0.19 eV per atom below their measured enthalpies.", "The cohesive energy is relative to free atoms, and not to free molecules.", "An organic compound can lie far above the hull and still keep, since its bonds change only over high barriers.", "The groups are judged by their atoms' distances, and leave out bonds to metals.", "A label such as C1 counts that element's sites, in the structure's order.", "The formation energy is relative to graphite, H₂ molecules, O₂ molecules and N₂ molecules.", "Our list of phases has no other structure of this formula, so none was compared.", "In a crystal of molecules, the gap in r²SCAN+rVV10 was typically 35 to 45% narrower than by G₀W₀ in our tests."], "values": {"formation_energy_eV_per_atom": -0.355, "energy_above_hull_meV_per_atom": 299, "cohesive_energy_eV_per_atom": 4.48, "band_gap_eV": 4.13, "gap_is_direct": true, "least_direct_gap_eV": 4.13, "density_g_per_cm3": 1.67, "volume_Å3_per_atom": 8.26, "magnetic_order": "none", "covalent_groups_of_non_metals_per_formula_unit": {"C7H12N4O5": 1}, "dimensions_of_bonding": 0, "is_polar": true, "nearest_neighbours_Å": {"H–O": 0.98, "H–N": 1.01, "C–H": 1.09, "N–N": 1.13, "C–O": 1.24}, "neighbours": {"C1, C4 and C7": "1 H at 1.09 Å, 1 O at 1.40 to 1.46 Å and 2 C at 1.51 to 1.55 Å", "C2": "3 H at 1.09 Å and 1 N at 1.45 Å", "C3": "2 H at 1.09 Å (109° apart), 1 O at 1.43 Å and 1 C at 1.51 Å (O–C–C 109°)", "C5": "1 O at 1.39 Å, 1 N at 1.50 Å and 2 C at 1.53 and 1.55 Å", "C6": "1 O at 1.24 Å, 1 N at 1.32 Å (O–C–N 125°) and 1 C at 1.53 Å", "H1, H2, H4, H5, H6, H7, H8 and H12": "1 C at 1.09 Å", "H3": "1 N at 1.01 Å, facing 1 N at 2.19 Å (N–H···N 141°)", "H9, H10 and H11": "1 O at 0.98 to 0.99 Å, facing 1 O at 1.67 to 1.74 Å (O–H···O 166 to 172°)", "O1": "2 C at 1.39 and 1.46 Å (111° apart)", "O2, O3 and O4": "1 H at 0.98 to 0.99 Å and 1 C at 1.40 to 1.43 Å", "O5": "1 C at 1.24 Å", "N1": "1 H at 1.01 Å and 2 C at 1.32 and 1.45 Å (C–N–C 122°)", "N2": "1 N at 1.13 Å", "N3": "1 N at 1.22 Å and 1 C at 1.50 Å (N–N–C 118°)", "N4": "2 N at 1.13 and 1.22 Å (172° apart)"}, "lowest_mixture_of_other_formulas": [{"formula": "NH4CH2O2N", "space_group": "Ibam", "share_of_atoms": 0.54, "formation_energy_eV_per_atom": -0.731, "structure_is_from": "the Materials Project"}, {"formula": "NH4HCO3", "space_group": "Pccn", "share_of_atoms": 0.268, "formation_energy_eV_per_atom": -0.965, "structure_is_from": "the Materials Project"}, {"formula": "C", "share_of_atoms": 0.174}, {"formula": "N2", "space_group": "P4_2/mnm", "share_of_atoms": 0.018, "formation_energy_eV_per_atom": -0.047, "structure_is_from": "the Materials Project"}], "energy_above_that_mixture_meV_per_atom": 299}, "structure": {"cell": {"a": 7.041, "b": 6.087, "c": 11.205, "beta": 105.65}, "sites": [["C", "2a", 0.0397, 0, 0.0973], ["C", "2a", 0.1273, 0.4703, 0.5056], ["C", "2a", 0.1289, 0.3953, 0.8641], ["C", "2a", 0.2323, 0.8682, 0.1314], ["C", "2a", 0.2774, 0.2153, 0.235], ["C", "2a", 0.2942, 0.3223, 0.3607], ["C", "2a", 0.3473, 0.9729, 0.2535], ["H", "2a", -0.0045, 0.0323, -0.0022], ["H", "2a", 0.0246, -0.0025, 0.4927], ["H", "2a", -0.0001, 0.3615, 0.3193], ["H", "2a", 0.081, 0.354, 0.7655], ["H", "2a", 0.1743, 0.2447, 0.9174], ["H", "2a", 0.1957, 0.3546, 0.5793], ["H", "2a", 0.2094, 0.6245, 0.522], ["H", "2a", 0.2063, 0.6954, 0.1485], ["H", "2a", 0.3076, 0.7619, -0.0167], ["H", "2a", 0.3911, 0.8792, 0.426], ["H", "2a", 0.4153, 0.4698, 0.9149], ["H", "2a", 0.5068, 0.96, 0.2679], ["O", "2a", 0.0842, 0.2099, 0.1613], ["O", "2a", 0.2831, 0.8764, 0.3493], ["O", "2a", 0.2887, 0.5477, 0.8867], ["O", "2a", 0.3391, 0.8882, 0.0412], ["O", "2a", 0.4614, 0.343, 0.4313], ["N", "2a", 0.1281, 0.379, 0.3863], ["N", "2a", 0.2978, 0.9983, 0.7382], ["N", "2a", 0.3934, 0.3436, 0.165], ["N", "2a", 0.447, 0.9182, 0.778]], "relaxed_in": "r²SCAN+rVV10", "before_relaxation": {"source": "a measured one from the Crystallography Open Database", "space_group": "P2_1", "cell": {"a": 7.147, "b": 6.349, "c": 11.384, "beta": 106.03}, "sites": [["C", "2a", 0.0407, 0, 0.1011], ["C", "2a", 0.1257, 0.4764, 0.4963], ["C", "2a", 0.1301, 0.4023, 0.8653], ["C", "2a", 0.2296, 0.8715, 0.1375], ["C", "2a", 0.2758, 0.207, 0.2377], ["C", "2a", 0.2909, 0.315, 0.3604], ["C", "2a", 0.344, 0.9764, 0.2569], ["H", "2a", 0.0102, 0.0293, 0.0197], ["H", "2a", 0.0114, 0.011, 0.5051], ["H", "2a", 0.0194, 0.355, 0.322], ["H", "2a", 0.0934, 0.3702, 0.7759], ["H", "2a", 0.1697, 0.2693, 0.9128], ["H", "2a", 0.1826, 0.3782, 0.5657], ["H", "2a", 0.2045, 0.6087, 0.5072], ["H", "2a", 0.205, 0.7345, 0.154], ["H", "2a", 0.307, 0.7703, 0.0052], ["H", "2a", 0.3763, 0.89, 0.4199], ["H", "2a", 0.3964, 0.473, 0.9094], ["H", "2a", 0.4755, 0.965, 0.2653], ["O", "2a", 0.0837, 0.2005, 0.1646], ["O", "2a", 0.2804, 0.8861, 0.3522], ["O", "2a", 0.2869, 0.5483, 0.8944], ["O", "2a", 0.3362, 0.8879, 0.0491], ["O", "2a", 0.4545, 0.3348, 0.431], ["N", "2a", 0.1277, 0.3762, 0.3816], ["N", "2a", 0.3129, 0.9841, 0.7419], ["N", "2a", 0.385, 0.3293, 0.1666], ["N", "2a", 0.4575, 0.9054, 0.7786]]}}, "measured": ["Measured at 293 K: a = 7.147 Å, b = 6.349 Å, c = 11.384 Å and β = 106.03° (J. Chem. Soc., Perkin Trans. 1, 2002; COD 7204334). The relaxed volume is 6.9% smaller. In the measured cell, the relaxed fractional coordinates put every atom but H within 0.13 Å of its measured place, and every H within 0.28 Å. A measured place of H is often rough, above all where it was found with X-rays, which hardly see H and put it too near the atom that it is bonded to."], "notes_on_the_results": {"notes": ["DFT reaches this structure both by itself and after a learned potential has taken the relaxation's first steps. No distortion of lower symmetry was looked for, except any that an order of spins or orbitals brings, so the crystal may be unstable against one.", "Its volume ends 7% smaller than in the measured structure from which it began. The calculation leaves out thermal and zero-point expansion.", "The strongest bonds, judged by their lengths, form separate C₇H₁₂O₅N₄ groups, and the shortest contact between those is H–O at 1.67 Å. Between atoms other than H it is O–O at 2.63 Å.", "No moments survive from a start with parallel spins.", "The band gap is direct, at the zone-boundary point k = (0.5, 0, −0.5). Here k is in the reciprocal axes of the conventional cell."]}, "run_times": {"relaxation_and_ground_state": ["The learned potential PET-MAD, first guess at the structure, which DFT may not use (56 atoms): 62 s on 4 vCPUs (AMD EPYC).", "r²SCAN+rVV10 single point, 2 runs (56 atoms, 24 k-points, spin-polarised): 14 to 16 s each on 16 vCPUs (AMD EPYC).", "r²SCAN+rVV10 relaxation, 3 runs (56 atoms): from 24 s (12 k-points, 13 steps) to 33 s (24 k-points, 13 steps) on 16 vCPUs, summing to 81 s.", "r²SCAN+rVV10 single point with band energies, 2 runs (56 atoms, 24 k-points): 29 s (bands at 77 k-points) and 31 s (bands at 40 k-points) on 16 vCPUs.", "Together these used 50 vCPU-minutes."]}}